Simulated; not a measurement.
{"formula": "BaNi2(AsO4)2", "space_group": "R-3", "property": "surface energy and band edges", "of": {"face": "(0 0 0 1)", "termination": "half a plane of Ba, with O at 0.55 Å beneath it as cut"}, "method": {"name": "r²SCAN+U (U = 2.4 eV on Ni) on a slab, with HSE06 for the band edges that are marked so", "program": "dft", "known_error": "Magnets with a gap are untested, and on ten faces of other crystals ionisation energies were on average 0.8 eV too low in r²SCAN and 0.4 eV off in HSE06, and up to 1.7 and 1.1 too low. No slab in those tests had a U."}, "notes": ["The slab was started in the crystal's magnetic order, and no other was tried at the face.", "The moments are sizes, for each element's outermost atoms, however deep those lie. Each is within a sphere whose radius is about 0.4 of its atom's shortest bond, so a change in that bond at the face changes the value by that alone.", "The cut leaves half of one plane on each side, and a face that ends in a whole plane can have very different values.", "The cut breaks 28.2 Ba–O (2.92 to 3.19 Å) bonds per nm², for the two new faces together.", "With a U, the d or f electrons at a face may have several states, and no other was sought.", "The slab is bare and stoichiometric. A learned potential (PET-OMat) chose its cut and starting positions, from which r²SCAN+U relaxed it, with its middle held. A reconstruction may have been missed.", "The remaining notes are on the crystal's structure and ground state.", "In our tests on oxides of divalent Mn or Ni, the gap in r²SCAN with a U was mostly too narrow, by up to 1.8 eV.", "r²SCAN+U can choose the wrong magnetic order, or give one to a crystal that really has none."], "values": {"surface_energy_J_per_m2": 0.6, "ionisation_energy_eV": 5.21, "electron_affinity_eV": 1.41, "ionisation_energy_hse06_eV": 5.94, "electron_affinity_hse06_eV": 1.04, "gap_at_face_eV": 3.79, "tensile_surface_stress_averaged_over_directions_N_per_m": -0.3, "outer_atoms_move_out_from_slab_middle_A": {"Ba": -0.48}, "moment_within_spheres_of_topmost_atoms_μB": {"Ni": 1.71}, "their_moment_within_spheres_in_the_crystal_μB": {"Ni": 1.71}}, "structure": {"cell": {"a": 4.961, "c": 23.678}, "sites": [["Ba", "3a", 0, 0, 0], ["Ni", "6c", 0, 0, 0.1688], ["As", "6c", 0, 0, 0.4268], ["O", "6c", 0, 0, 0.3566], ["O", "18f", 0.01, 0.3341, 0.1157]], "relaxed_in": "r²SCAN+U (U = 2.4 eV on Ni)", "starting_structure": "a measured one from the Crystallography Open Database", "slab": {"atoms": 78, "thickness_A": 23.7, "surface_cell": {"a": 4.96, "b": 8.59, "gamma": 90.0}}}, "ground_state": {"method": "r²SCAN+U", "program": "dft", "energy_above_hull_meV_per_atom": 0, "magnetic_order": "antiferromagnetic"}, "run_times": {"this_property": ["The learned potential PET-OMat, first guess at the structure, which DFT may not use (26 atoms): 10 s on 4 vCPUs (AMD EPYC).", "The learned potential PET-OMat, screening and relaxations of candidate slabs, 5 runs: from 9 s (at most 96 atoms) to 8.2 min (at most 200 atoms, 7 faces) on 16 vCPUs, summing to 17 min.", "r²SCAN+U relaxation in a fixed cell, 6 runs (spin-polarised, cell with vacuum): from 58 s (52 atoms, 8 k-points, 5 steps) to 7.5 min (156 atoms, 4 k-points, 6 steps) on 16 vCPUs (AMD EPYC), summing to 17 min.", "r²SCAN+U single point, 12 runs (spin-polarised): from 14 s (26 atoms, 45 k-points) to 4.1 min (156 atoms, 6 k-points, cell with vacuum) on 16 vCPUs (AMD EPYC), summing to 15 min.", "r²SCAN+U single point with band energies, 5 runs (spin-polarised): from 11 s (26 atoms, 16 k-points, bands at 1 k-point) to 9.3 min (156 atoms, 6 k-points, bands at 14 k-points, cell with vacuum) on 16 vCPUs (AMD EPYC), summing to 17 min.", "HSE06 single point (26 atoms, 16 k-points, spin-polarised): 44 s on 16 vCPUs (AMD EPYC).", "HSE06 single point, 2 runs (52 atoms, 6 k-points, spin-polarised, cell with vacuum): 51 to 54 min each on 16 vCPUs (AMD EPYC).", "HSE06 single point (104 atoms, 4 k-points, spin-polarised, cell with vacuum): 4.5 h on 32 vCPUs (Intel Xeon).", "Together these used 190 vCPU-hours.", "These runs were for 3 cuts of its faces together."]}}